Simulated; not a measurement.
{"formula": "BiCo2F9", "space_group": "C2", "property": "electronic permittivity and Born charges", "method": {"name": "HSE06 perturbation theory, with the ions held, on the structure from r²SCAN+U (U = 2.3 eV on Co), in its magnetic order", "program": "dft", "known_error": "In our tests of HSE06 on 15 magnetic insulators, beside four in which it gave no value or didn't finish, the electronic permittivity was typically 6% from the measured one, and no crystal's mean error was much over 10%, except in two compounds of Eu, whose values were 20 and 51% too high."}, "notes": ["The indices and the reflectance, at normal incidence, hold well below the gap and above the vibrations, and the polarisability is by Clausius and Mossotti's relation. A single permittivity is a mean over directions, and the single index and the reflectance follow from the mean electronic permittivity. The principal indices are listed lowest first, and the birefringence is their spread.", "Tensors have x along a and y in the plane of a and b, and a Born tensor is that of the atom at its site's listed position, with a row for each direction of the field. An element's sites are numbered in the structure's order.", "The structure's stability wasn't tested in HSE06.", "The values leave out spin–orbit coupling.", "The remaining notes are on the crystal's structure and ground state.", "In our tests on five chlorides and bromides, the gap in r²SCAN with a U was up to 1.5 eV too narrow. We have tested no fluoride, whose gap may be several eV too narrow.", "r²SCAN+U can choose the wrong magnetic order, or give one to a crystal that really has none.", "With a U, an order of the d orbitals can distort a crystal far more than it really does."], "caution": "The crystal's structure or ground state is in some doubt; see the notes after the results.", "values": {"electronic_permittivity": 2.91, "refractive_index": 1.71, "principal_refractive_indices": [1.668, 1.684, 1.764], "birefringence": 0.096, "reflectance_below_the_gap": 0.068, "electronic_polarisability_Å3_per_formula_unit": 15.3, "electronic_permittivity_tensor": [[2.81, 0, 0.1], [0, 2.84, 0], [0.1, 0, 3.08]], "born_charges_e": [{"site": "Bi", "mean": 4.43, "tensor": [[4.0, 0, 0.03], [0, 4.07, 0], [-0.04, 0, 5.21]]}, {"site": "Co", "mean": 3.81, "tensor": [[3.7, -0.37, 0.24], [0.78, 3.66, 0.08], [0.21, 0.25, 4.08]]}, {"site": "F1", "mean": -1.22, "tensor": [[-1.65, 0, 0.76], [0, -0.71, 0], [0.9, 0, -1.29]]}, {"site": "F2", "mean": -1.41, "tensor": [[-1.01, -0.51, -0.61], [-0.59, -1.6, -0.99], [-0.56, -0.98, -1.61]]}, {"site": "F3", "mean": -1.35, "tensor": [[-1.04, 0.59, -0.56], [0.57, -1.49, 1.0], [-0.55, 0.91, -1.52]]}, {"site": "F4", "mean": -1.33, "tensor": [[-1.76, 0.07, 1.03], [0.19, -0.7, -0.1], [1.02, -0.07, -1.53]]}, {"site": "F5", "mean": -1.33, "tensor": [[-1.05, 0.52, -0.5], [0.52, -1.55, 0.76], [-0.54, 0.87, -1.38]]}]}, "structure": {"cell": {"a": 8.575, "b": 5.222, "c": 7.346, "beta": 90.66}, "sites": [["Bi", "2a", 0, 0, 0], ["Co", "4c", 0.1688, 0.4986, 0.3539], ["F", "2b", 0, 0.6259, 0.5], ["F", "4c", 0.0213, 0.3375, 0.2079], ["F", "4c", 0.1612, 0.7841, 0.1806], ["F", "4c", 0.1749, 0.8499, 0.8032], ["F", "4c", 0.1907, 0.1859, 0.5063]], "relaxed_in": "r²SCAN+U (U = 2.3 eV on Co)", "starting_structure": "a calculated one, made by putting other elements into a structure from the Materials Project or the Crystallography Open Database and relaxing it with the learned potential PET-OMat"}, "ground_state": {"method": "r²SCAN+U", "program": "dft", "energy_above_hull_meV_per_atom": 44, "magnetic_order": "antiferromagnetic"}, "notes_on_the_results": {"notes": ["The remaining notes are on the crystal's structure and ground state.", "The crystal's relaxation began in space group P321 with 12 atoms in the primitive cell, and didn't keep that symmetry."]}, "run_times": {"this_property": ["HSE06 single point (12 atoms, 30 k-points, spin-polarised): 7.6 min on 16 vCPUs (Intel Xeon).", "HSE06 DFPT permittivity and Born charges with their ground state (12 atoms, 30 k-points, further k-points of its own for the field's response, spin-polarised): 7.1 min on 16 vCPUs (AMD EPYC).", "Together these used 3.9 vCPU-hours."]}}